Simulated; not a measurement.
{"formula": "TiVCu4In2", "space_group": "P4/mmm", "property": "electric field gradients and quadrupole couplings", "method": {"name": "r²SCAN", "program": "dft", "known_error": "In our tests on 74 crystals, none a known magnet or with a U, 83 quadrupole couplings lay typically 10% from the measured ones, but small ones can be far off, and in four salts with nearly degenerate d orbitals Fe's Mössbauer splittings were mostly 1.6 to 3 times too large."}, "notes": ["The gradients are for atoms at rest. Vzz is the tensor's principal value of largest size. A coupling is the size of eQVzz/h, for the isotope's tabulated quadrupole moment Q (Stone, IAEA, INDC(NDS)-0833, 2021). A site's number counts its element's sites in the structure's order.", "Spin–orbit coupling is left out, which can move the gradients at and beside In. In our tests it moved some heavy elements' by next to nothing, and Bi's in Bi₂Se₃ by over half.", "The remaining notes are on the crystal's structure and ground state.", "r²SCAN can give a metal moments that are too large, or that the real one lacks, and can choose the wrong order."], "caution": "Some of these results are doubtful; see the notes after them.", "structure": {"cell": {"a": 4.393, "c": 6.159}, "sites": [["Ti", "1a", 0, 0, 0], ["V", "1d", 0.5, 0.5, 0.5], ["Cu", "4i", 0, 0.5, 0.2445], ["In", "1b", 0, 0, 0.5], ["In", "1c", 0.5, 0.5, 0]], "relaxed_in": "r²SCAN", "starting_structure": "a calculated one from the Open Quantum Materials Database"}, "values": {"sites": {"Ti": {"Vzz_1e21_V_per_m2": -0.16, "asymmetry": 0.66, "isotope": "49Ti", "quadrupole_coupling_size_MHz": 0.953, "highest_NQR_line_MHz": 0.195}, "V": {"Vzz_1e21_V_per_m2": 1.11, "asymmetry": 0.95, "isotope": "51V", "quadrupole_coupling_size_MHz": 1.4, "highest_NQR_line_MHz": 0.27}, "Cu": {"Vzz_1e21_V_per_m2": 1.23, "asymmetry": 0.5, "Vzz_axis": "at right angles to c", "isotope": "63Cu", "quadrupole_coupling_size_MHz": 6.54, "highest_NQR_line_MHz": 3.4}, "In1": {"Vzz_1e21_V_per_m2": -4.28, "asymmetry": 0.48, "isotope": "115In", "quadrupole_coupling_size_MHz": 79.9, "highest_NQR_line_MHz": 13.1}, "In2": {"Vzz_1e21_V_per_m2": 3.38, "asymmetry": 0.07, "isotope": "115In", "quadrupole_coupling_size_MHz": 63.0, "highest_NQR_line_MHz": 10.5}}}, "ground_state": {"method": "r²SCAN", "program": "dft", "energy_above_hull_meV_per_atom": 55, "magnetic_order": "antiferromagnetic"}, "notes_on_the_results": {"notes": ["By Löwdin's projections, Cu's d orbitals hold 9.73 electrons, and dxy + dx²−y² − (dxz + dyz)/2 − dz² is +0.02, with z along the axis of Vzz. These counts move charge from anions to cations, so they compare only between sites with like neighbours, and to about 0.03 electron. A positive imbalance makes Vzz more positive, but uneven p orbitals, which aren't counted, often outweigh it.", "At Ti, V, In1 and In2, a coarser mesh of k-points may change the gradient by up to a quarter, or by 0.04 × 10²¹ V/m² where it is small.", "The gradients are those of the magnetic state, whose order, uneven filling of the orbitals or slight distortion can give a site a gradient or an asymmetry that the structure's symmetry forbids. Where it makes a site's atoms differ, the largest is given. Vzz runs from −0.75 to +1.23 at Cu. An NQR line leaves out the hyperfine field of that order, which would split it.", "Where the asymmetry is near 1, Vzz's sign and axis say little.", "The remaining notes are on the crystal's structure and ground state.", "In its magnetic order, a distortion strains the crystal by up to 0.2%, which is averaged out in the structure that is given."]}, "run_times": {"this_property": ["r²SCAN single point with electric field gradients, 2 runs (16 atoms, spin-polarised): 25 s (384 k-points) and 44 s (864 k-points) on 16 vCPUs (AMD EPYC).", "r²SCAN single point (16 atoms, 384 k-points, spin-polarised): 33 s on 16 vCPUs (AMD EPYC).", "Together these used 27 vCPU-minutes."]}}